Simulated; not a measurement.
{"series": "Ti between the atoms in different crystals, at a charge of +2, as a scatterer of heat", "what_changes": "the host, in order of its own conductivity", "about": "These values are gathered from the members' own records, and the series may have further members that aren't given here. A pair of members is compared in the methods that have both. The methods disagree on it if two put it in opposite orders, each by more than any stated margin, and it's otherwise too close to tell if one is within that margin. Signs are counted likewise. A percentage is null where the mean size is within the margin. Agreement between methods doesn't show that they're right.", "quantities": [{"quantity": "the thermal resistivity that 1e20 defects per cm³ add at 300 K, in m K/kW", "methods_and_checks": ["Each value is from VASP's force constants in that method, our T-matrix for one defect, and phono3py's Boltzmann equation, with our own sum over the three lowest branches. HSE06 and PBEsol take part of their force constants from r²SCAN, so the three aren't independent. Scattering by free carriers is left out, and for dopants that give them the measured added resistivity is typically four times r²SCAN's. For other impurities r²SCAN's is typically off by a factor of 1.6, either way. Both missed our pass mark of 1.5. Defects nearly always lower the conductivity, so the tally of signs says little here."], "members": [{"member": "AlN", "r²SCAN": 3.94, "HSE06": 3.99, "PBEsol": 4.57}, {"member": "4H-SiC", "note": "It's rough in PBEsol, for a reason that its own record gives.", "r²SCAN": 2.55, "HSE06": 2.39, "PBEsol": 2.73}], "agreement": {"all methods": {"on_each_member's_sign": {"agree": 2, "disagree": 0}, "on_each_pair's_order": {"agree": 1, "disagree": 0}}, "HSE06 against r²SCAN": {"on_each_member's_sign": {"agree": 2, "disagree": 0}, "on_each_pair's_order": {"agree": 1, "disagree": 0}, "mean_difference": -0.055, "mean_absolute_difference_as_percent_of_the_mean_size": 3.2, "mean_absolute_difference_in_changes_between_members_as_percent_of_their_mean_size": 15.1}, "PBEsol against r²SCAN": {"on_each_member's_sign": {"agree": 2, "disagree": 0}, "on_each_pair's_order": {"agree": 1, "disagree": 0}, "mean_difference": 0.405, "mean_absolute_difference_as_percent_of_the_mean_size": 12.5, "mean_absolute_difference_in_changes_between_members_as_percent_of_their_mean_size": 32.4}}}, {"quantity": "the fall in the conductivity, as a mean over directions, at 300 K with 1e20 defects per cm³, in per cent", "methods_and_checks": ["Each value is from VASP's force constants in that method, our T-matrix for one defect, and phono3py's Boltzmann equation, with our own sum over the three lowest branches. HSE06 and PBEsol take part of their force constants from r²SCAN, so the three aren't independent. Scattering by free carriers is left out, and for dopants that give them the measured added resistivity is typically four times r²SCAN's. For other impurities r²SCAN's is typically off by a factor of 1.6, either way. Both missed our pass mark of 1.5. Defects nearly always lower the conductivity, so the tally of signs says little here."], "members": [{"member": "AlN", "r²SCAN": 57.2, "HSE06": 57.2, "PBEsol": 58.5}, {"member": "4H-SiC", "note": "It's rough in PBEsol, for a reason that its own record gives.", "r²SCAN": 51.2, "HSE06": 52.1, "PBEsol": 53.1}], "agreement": {"margin": 1.0, "all methods": {"on_each_member's_sign": {"agree": 2, "disagree": 0}, "on_each_pair's_order": {"agree": 1, "disagree": 0}}, "HSE06 against r²SCAN": {"on_each_member's_sign": {"agree": 2, "disagree": 0}, "on_each_pair's_order": {"agree": 1, "disagree": 0}, "mean_difference": 0.45, "mean_absolute_difference_as_percent_of_the_mean_size": 0.8, "mean_absolute_difference_in_changes_between_members_as_percent_of_their_mean_size": 15.0}, "PBEsol against r²SCAN": {"on_each_member's_sign": {"agree": 2, "disagree": 0}, "on_each_pair's_order": {"agree": 1, "disagree": 0}, "mean_difference": 1.6, "mean_absolute_difference_as_percent_of_the_mean_size": 3.0, "mean_absolute_difference_in_changes_between_members_as_percent_of_their_mean_size": 10.0}}}]}